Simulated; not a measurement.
{"film": "amorphous In–Zn oxide (In:Zn = 1:5)", "defect": "one added H", "method": "Plane-wave PAW DFT in VASP 6.6.1, with the potentials In_d, Ga_d_GW, Zn, O and H, at 450 eV, in a periodic amorphous cell of about 72 metal atoms, made self-consistent at the one k-point (¼, ¼, ¼). Each run begins with a rough one in PBEsol, which in a charged cell gives a BRMIX warning, as it starts from neutral atoms. Every run is a single point at a structure that r²SCAN relaxed in our DFT code, in a cell that a learned potential had quenched. A defect's structure is a minimum from a search about one site. It needn't be the lowest there, nor its charge the stable one. The cell has one defect for about 100 O, and a uniform background cancels any charge. Its O are matched to the perfect film's by the least movement, which also names any vacant site, and a distance from the defect is from the nearest of that site and its H. r²SCAN and LAK are meta-GGAs, and HSE06 is a screened hybrid. A quadrupole coupling, as NMR sees it, is C_Q = eQV_zz/h, where V_zz is the largest principal value in size of the electric field gradient at the nucleus, with the atoms at rest and no spin. η is that tensor's asymmetry, from 0 to 1, and near 1 the sign of C_Q means little. Q is 2.85783 for ²H, −25.58 for ¹⁷O, 772 for ¹¹⁵In, 107 for ⁷¹Ga and 122 for ⁶⁷Zn, in mb (Pyykkö, Mol. Phys. 116, 1328, 2018), the last good to 8%. The cores are frozen, so their polarisation is left out. The atoms described are any H, any hydroxyl's O, the nearest metal to any H on metal and, where electrons are trapped, the nearby metal or pair of metals whose spheres gain most s electrons in r²SCAN. Beside an H, those must also match the metals that hold the electrons in our DFT code. If that leaves no O or no metal, the most changed one is added, which is that within 4 Å whose 1s level the defect moves most, up or down. In, Ga and Zn count as bonded to O within 2.65, 2.35 and 2.5 Å, and to H within 2.45, 2.2 and 2.25, and H to O within 1.3.", "film's_making": "The film is modelled by 6 cubic, periodic and stoichiometric cells of 150 atoms, with no surface and no hydrogen of their own. A learned potential cooled each from a melt, at 30 K/ps from 1,900 to 700 K, at no pressure. Most compositions were cooled more slowly, but those like this one then tend to crystallise. 2 more of this film's cells were dropped for beginning to crystallise. r²SCAN relaxed the cells to zero pressure, though a cube keeps a shear stress of about 1 GPa, and aged them: it put a vacancy (neutral, and +2) or a proton at each O, or a hydride beside each metal atom, relaxed, undid that and relaxed again, and kept any form that was over 0.04 eV lower with no O–O or metal–metal bond. A wider search can still find lower ones. A sputtered or ALD film isn't made so, and its structure may differ.", "known_errors": "Against PySCF's r²SCAN with all electrons in 11 small molecules, the gradients at In, Ga and Zn were on average 10 to 12% too small with the usual potentials, and 2 to 4% with semicore ones, which free the next s and p shells. With either they were about 4% too small at O, and 3% too large at H. In four cells of amorphous InGaZnO₄, semicore potentials raised In's by 10%, Ga's by 9% and Zn's by 4%. No value here is corrected for that. In five defects' cells with the usual potentials, a cutoff of 600 eV or four k-points moved an element's in r²SCAN by under 1% on average. No larger cell was tried, and no second code has repeated a film.", "lab_check": "Against seven measured couplings of Zn, Ga and O in crystalline oxides and hydroxides, r²SCAN's median miss was 20%, which misses our bar of 15%, LAK's 20% and HSE06's 18%. r²SCAN's were 20 to 26% too small at three Ga, 43% at the one Zn, and up to 17% too large at three O. With semicore potentials, which we tried afterwards, its median miss was 18%. We found none at In or H, or in a film.", "series": "Quadrupole couplings: added H atoms in amorphous In–Zn oxide (In:Zn = 1:5)", "cell": {"name": "cell 2, site 143", "atoms_with_no_defect": "In12 Zn60 O78", "side_Å": 12.24, "film's_density_g/cm³": 5.92}, "charge": "+1", "hydrogen_is": "a hydroxyl", "atoms_within_4_Å_of_the_defect_or_described_below,_by_their_numbers_in_this_cell,_xyz_in_Å": "H 150: 0.00 0.00 0.00; O 93: 0.12 -0.36 -0.89; Zn 12: 2.07 -0.71 -1.19; Zn 16: -0.78 -2.12 -1.08; Zn 64: -0.73 1.04 -2.24; O 82: 1.08 1.80 1.62; Zn 68: 0.81 0.16 2.57; Zn 37: -2.82 -0.08 0.16; O 148: -2.21 -1.98 0.28; Zn 23: -0.74 2.61 1.25; O 78: -2.29 1.44 1.34; O 143: -1.00 -0.59 2.83; O 131: -2.59 0.75 -1.64; O 72: 2.74 1.11 -1.20; Zn 27: 2.67 2.02 0.54; Zn 14: -1.54 -2.30 2.05; O 124: 2.63 -2.23 0.05; O 149: 2.68 -0.49 2.13; Zn 50: 1.88 -2.30 1.90; O 138: 0.35 2.59 -2.51; O 116: 0.21 -3.19 2.22; O 119: 0.15 -3.82 -0.83; O 99: -0.68 -0.01 -3.87", "about_this_form": ["The film doesn't go back once this defect is undone, so its changes include a lasting rearrangement."], "nuclei": [{"nucleus": "²H of atom 150", "is": "a hydroxyl's H", "neighbours_(and_how_many_O_each_metal_has)": "nearest O at 0.968 and 2.65 Å; its O has Zn at 1.98 Å (4 O), Zn at 2.00 Å (4 O), Zn at 2.13 Å (4 O)", "C_Q_MHz": {"r²SCAN": 0.299, "LAK": 0.3, "HSE06": 0.301}, "η": {"r²SCAN": 0.01, "LAK": 0.01, "HSE06": 0.02}}, {"nucleus": "¹⁷O of atom 93", "is": "a hydroxyl's O", "neighbours_(and_how_many_O_each_metal_has)": "Zn at 1.98 Å (4 O), Zn at 2.00 Å (4 O), Zn at 2.13 Å (4 O); H at 0.968 Å", "from_the_defect_Å": 0.97, "in_the_perfect_film": "Zn at 1.95 Å (4 O), Zn at 1.96 Å (4 O), Zn at 2.06 Å (4 O), Zn at 2.10 Å (4 O)", "moved_from_there_Å": 0.39, "in_the_perfect_film_in_r²SCAN": {"C_Q_MHz": -1.67, "η": 0.77}, "C_Q_MHz": {"r²SCAN": -6.87, "LAK": -7.18, "HSE06": -6.94}, "η": {"r²SCAN": 0.1, "LAK": 0.11, "HSE06": 0.09}}, {"nucleus": "⁶⁷Zn of atom 12", "is": "the most changed metal within 4 Å", "neighbours": "O at 1.93, 1.94, 2.00 and 2.05 Å; nearest metal Zn at 2.85 Å", "from_the_defect_Å": 2.49, "in_the_perfect_film": "O at 1.96, 1.96, 1.97 and 2.09 Å; nearest metal Zn at 2.93 Å", "moved_from_there_Å": 0.12, "in_the_perfect_film_in_r²SCAN": {"C_Q_MHz": 19.3, "η": 0.43}, "C_Q_MHz": {"r²SCAN": 14.4, "LAK": 14.7, "HSE06": 14.7}, "η": {"r²SCAN": 0.91, "LAK": 0.92, "HSE06": 0.94}}], "other_atoms_within_4_Å": {"columns": "the atom (and its neighbours), its distance from the defect in Å, C_Q in MHz in the perfect film in r²SCAN, the same here in r²SCAN, LAK and HSE06, and η here in r²SCAN", "rows": ["Zn 16 (4 O) 2.50 -17.5 14.1 14.4 14.3 0.37", "Zn 64 (4 O) 2.58 -14.3 24.8 25.3 25.7 0.56", "O 82 (Zn4) 2.65 -2.60 -1.79 -1.68 -1.82 0.89", "Zn 68 (4 O) 2.70 22.5 31.3 32.0 31.7 0.48", "Zn 37 (4 O) 2.83 21.2 19.4 19.9 19.7 0.51", "O 148 (Zn4) 2.98 2.02 1.85 1.78 1.85 0.93", "Zn 23 (4 O) 2.98 14.3 13.8 14.2 14.0 0.21", "O 78 (InZn3) 3.02 -2.50 -2.31 2.23 2.38 0.99", "O 143 (InZn3) 3.06 -3.00 3.15 -3.06 3.25 0.99", "O 131 (InZn3) 3.15 2.19 2.48 2.32 2.65 0.26", "O 72 (Zn4) 3.19 2.92 3.30 3.17 3.40 0.62", "Zn 27 (4 O) 3.39 -18.8 -16.2 -16.5 -16.7 0.82", "Zn 14 (4 O) 3.45 15.3 -13.4 -13.6 -13.8 0.76", "O 124 (In2Zn2) 3.45 2.98 3.21 3.01 3.36 0.70", "O 149 (InZn3) 3.46 -2.96 4.18 3.94 4.34 0.55", "Zn 50 (4 O) 3.53 25.1 29.3 29.8 29.7 0.50", "O 138 (InZn3) 3.62 1.80 -1.55 -1.49 -1.63 0.68", "O 116 (Zn4) 3.90 1.58 1.50 1.45 1.54 0.81", "O 119 (InZn3) 3.91 1.82 1.96 1.86 2.05 0.78", "O 99 (Zn4) 3.93 2.99 2.48 2.36 2.58 0.47"]}, "run_times": ["r²SCAN ground state, with core levels and field gradients, in VASP, 2 runs (150 to 151 atoms): 461 to 463 s each on 16 vCPUs (AMD EPYC, Intel Xeon).", "LAK ground state, with core levels and field gradients, in VASP (151 atoms): 387 s on 16 vCPUs (AMD EPYC).", "HSE06 ground state, with core levels and field gradients, in VASP (151 atoms): 2,158 s on 16 vCPUs (AMD EPYC)."]}